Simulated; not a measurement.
{"formula": "FeSe2", "space_group": "Pnnm", "property": "sound speeds, the Debye temperature, and rough estimates of the thermal conductivity", "method": {"name": "Christoffel's equation for sound, starting from the crystal as relaxed in OFR2", "program": "VASP 6.6.1", "run_in": "OFR2", "by_quantity": ["Debye temperature, longitudinal speed of sound, transverse speed of sound: OFR2, from the elastic constants"], "in_general": "The elastic constants, from strained cells in the ground state's own method, give the speeds and the Debye temperature. Cahill's model gives the conductivity of a glass, and Slack's formula a rough one for the crystal, with no scattering calculated and the anharmonicity guessed from Poisson's ratio. In our test on 51 measured crystals, with r²SCAN's elastic constants, Slack's was typically off by a factor of 2.6, either way. The ground state's own program gives the stresses. Our own scripts fit the elastic constants to them, and apply the published formulas."}, "structure": {"cell": {"a": 4.758, "b": 5.723, "c": 3.56}, "sites": [["Fe", "2a", 0, 0, 0], ["Se", "4g", 0.2164, 0.3679, 0]], "relaxed_in": "OFR2", "starting_structure": "a measured one from the Crystallography Open Database"}, "values": {"longitudinal_sound_speed_of_a_polycrystal_in_km/s": 6.07, "shear_sound_speed_of_a_polycrystal_in_km/s": 3.73, "Debye_mean_of_the_sound_speeds_in_km/s": 4.09, "highest_sound_speed_in_any_direction_in_km/s": 6.63, "lowest_sound_speed_in_any_direction_in_km/s": 3.24, "acoustic_impedance_of_a_polycrystal_in_MRayl": 44.4, "Debye_temperature_from_the_elastic_constants_in_K": 482, "least_lattice_thermal_conductivity_at_300_K_by_Cahill's_model_in_W/(m_K)": 1.02, "lattice_thermal_conductivity_at_300_K_by_Slack's_formula_in_W/(m_K)": 41.5}, "notes_on_the_results": {"notes": ["Sound, from the elastic constants by VASP's OFR2: in a polycrystal 6.07 km/s lengthwise and 3.73 in shear, from a bulk modulus of 134 GPa, a shear modulus of 102 GPa and a density of 7.32 g/cm³. Its acoustic impedance is 44.4 MRayl.", "The three waves' speeds in km/s are 5.80, 4.08 and 3.91 along a; 6.63, 4.08 and 3.24 along b; 5.91, 3.91 and 3.24 along c. Over all directions they range from 3.24 to 6.63.", "Debye temperature: 482 K, from a mean speed of 4.09 km/s, which is over the single crystal's directions and weights the slowest waves most.", "Cahill's model gives 1.02 W/(m K) at 300 K for the conductivity that its lattice would have as a glass, which is roughly the least that it could have.", "Slack's formula gives 41 W/(m K) at 300 K, for 6 atoms in the primitive cell and a Grüneisen parameter of 1.27, which is only guessed from Poisson's ratio, 0.20. No scattering of phonons was calculated."]}, "run_times": {"this_calculation": ["The learned potential PET-OMat, finite-difference Hessian to precondition DFT's relaxation, 6 runs (6 atoms): 14 to 16 s each on 4 vCPUs (AMD EPYC), summing to 87 s.", "VASP, OFR2 relaxation in a fixed cell for the elastic constants, 6 runs (6 atoms, 480 k-points): from 2.5 min (2 steps) to 4.6 min (3 steps) on 16 vCPUs, summing to 21 min.", "Together these used 5.6 vCPU-hours."]}}